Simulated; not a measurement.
{"formula": "NiIrAs", "space_group": "P4/nmm", "property": "band gap", "method": {"name": "HSE06, without phonons or spin–orbit coupling, but for the values that name the coupling", "program": "dft", "known_error": "In our tests HSE06 closed several narrow gaps, of up to 0.3 eV, and an optical one of 0.75 eV. A zero can also be false where the real crystal has a lower symmetry."}, "structure": {"origin_choice": 2, "cell": {"a": 3.624, "c": 6.062}, "sites": [["Ni", "2a", 0.75, 0.25, 0], ["Ir", "2c", 0.25, 0.25, 0.3622], ["As", "2c", 0.25, 0.25, 0.7507]], "relaxed_in": "r²SCAN", "starting_structure": "a guess, made by putting other elements into a known structure and scaling its cell"}, "values": {"band_gap_eV": 0.0, "band_gap_with_spin_orbit_eV": 0.0}, "ground_state": {"method": "r²SCAN", "program": "dft", "energy_above_hull_meV_per_atom": 189, "band_gap_eV": 0.0, "band_gap_with_spin_orbit_eV": 0.0, "magnetic_order": "none"}, "notes_on_the_results": {"notes": ["When HSE06 is made self-consistent with spin–orbit coupling, there is still no gap."]}, "run_times": {"this_property": ["HSE06 single point with band energies (6 atoms, 216 k-points, bands at 4 k-points): 16 s on 16 vCPUs (AMD EPYC).", "r²SCAN+SOC single point with band energies (6 atoms, 384 k-points, with a search for the band edges over many further k-points): 8 s on 16 vCPUs (AMD EPYC).", "HSE06+SOC single point with band energies (6 atoms, 216 k-points, bands at 1 k-point): 88 s on 16 vCPUs (AMD EPYC).", "Together these used 30 vCPU-minutes."]}}